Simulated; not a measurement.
{"formula": "Ag3HgVO4", "space_group": "P1", "property": "relaxed structure and formation energy", "method": {"name": "r²SCAN+U (U = 1 eV on V)", "program": "dft", "known_error": "On oxides and halides with a U in our tests, it missed measured formation enthalpies by 0.03 eV per atom and volumes by 1% on average. Its competing phases and elements may have used any of our builds. Put on one zero, their energies agreed within 0.13 meV per atom in nine of ten, but about one magnetic run in fifty ended in another state."}, "notes": ["A learned potential took the relaxation's first steps, and DFT finished it. No distortion of lower symmetry was looked for, except any that an order of spins or orbitals brings, so the crystal may be unstable against one.", "The values with spin–orbit coupling rest on a further run, with no atom moved. All the others leave it out.", "The hull is built from a list of measured and predicted phases of these elements, in the same method. Most of those were relaxed by a learned potential and then loosely by DFT, which in a few left the potential's cell as it was.", "The energies of the metals with a U, and of O₂, F₂ and Cl₂, each have a shift that is fitted to measured formation enthalpies.", "A label such as Ag1 counts that element's sites, in the structure's order.", "Our list of phases has no other structure of this formula, so none was compared.", "The relaxed crystal is itself among the listed phases, one from the Materials Project.", "r²SCAN+U puts Cu's and Ag's filled d levels too high, so such a compound's gap is typically 0.8 to 1.5 eV too narrow, and can close."], "structure": {"cell": {"a": 4.634, "b": 5.839, "c": 6.038, "alpha": 81.47, "beta": 66.86, "gamma": 67.11}, "sites": [["Ag", "1a", 0, 0, 0], ["Ag", "1a", 0.161, 0.5131, 0.18], ["Ag", "1a", 0.4778, 0.8427, 0.3285], ["Hg", "1a", 0.8116, 0.6594, 0.8713], ["V", "1a", 0.6074, 0.2473, 0.5779], ["O", "1a", 0.3003, 0.4961, 0.5076], ["O", "1a", 0.4878, -0.0085, 0.657], ["O", "1a", 0.6562, 0.3289, 0.8199], ["O", "1a", 0.9783, 0.1727, 0.3329]], "relaxed_in": "r²SCAN+U (U = 1 eV on V)", "before_relaxation": {"source": "a calculated one from the Materials Project", "space_group": "P1", "cell": {"a": 4.763, "b": 5.997, "c": 6.023, "alpha": 81.66, "beta": 67.27, "gamma": 67.1}, "sites": [["Ag", "1a", 0, 0, 0], ["Ag", "1a", 0.1453, 0.5204, 0.1873], ["Ag", "1a", 0.4736, 0.8555, 0.3294], ["Hg", "1a", 0.8096, 0.6666, 0.8673], ["V", "1a", 0.6067, 0.2582, 0.5843], ["O", "1a", 0.3106, 0.5066, 0.5061], ["O", "1a", 0.4823, 0.0082, 0.6629], ["O", "1a", 0.6522, 0.3383, 0.8345], ["O", "1a", 0.9791, 0.1789, 0.3384]]}}, "values": {"formation_energy_eV_per_atom": -1.131, "energy_above_hull_meV_per_atom": 0, "band_gap_eV": 1.57, "gap_is_direct": false, "least_direct_gap_eV": 1.82, "density_g_per_cm3": 7.67, "volume_Å3_per_atom": 15.38, "magnetic_order": "none", "formation_energy_with_spin_orbit_eV_per_atom": -1.129, "band_gap_with_spin_orbit_eV": 1.53, "least_direct_gap_with_spin_orbit_eV": 1.75, "dimensions_of_bonding": 3, "is_polar": true, "nearest_neighbours_Å": {"V–O": 1.72, "Ag–O": 2.29, "Hg–O": 2.4}, "neighbours": {"Ag1, Ag2 and Ag3": "3 O at 2.29 to 2.45 Å, 1 Hg at 2.72 to 2.77 Å and 2 Ag at 2.81 to 2.84 Å", "Hg": "3 O (1 at 2.40, 1 at 2.43 and 1 at 2.49 Å) and 3 Ag (1 at 2.72 and 2 at 2.77 Å)", "V": "4 O (2 at 1.72 and 2 at 1.73 Å) [VO₄ tetrahedron]", "O1, O2 and O3": "1 V at 1.72 to 1.73 Å, 2 Ag at 2.29 to 2.45 Å and 1 Hg at 2.40 to 2.49 Å", "O4": "1 V at 1.72 Å and 3 Ag (1 at 2.33, 1 at 2.36 and 1 at 2.38 Å)"}, "shortest_distances_of_other_pairs_Å": {"Ag–V": 3.33, "Hg–V": 3.43}, "lowest_mixture_of_other_formulas": [{"formula": "Ag3VO4", "space_group": "C2/c", "share_of_atoms": 0.444, "formation_energy_eV_per_atom": -1.208, "structure_is_from": "the Materials Project"}, {"formula": "Hg2VO4", "space_group": "P2_1/c", "share_of_atoms": 0.389, "formation_energy_eV_per_atom": -1.419, "structure_is_from": "the Materials Project"}, {"formula": "Ag", "share_of_atoms": 0.167}], "energy_above_that_mixture_meV_per_atom": -42}, "notes_on_the_results": {"notes": ["Through its 3 O, each Ag shares corners with 4 Ag (Ag–O–Ag 86 to 110°), 2 Hg and 3 V. Through its 3 O, Hg shares corners with 6 Ag and 3 V. Through its 4 O, V shares corners with 9 Ag and 3 Hg.", "The formation energy is relative to fcc Ag, solid Hg, V's fitted energy and O₂'s fitted energy.", "No moments survive from a start with parallel spins.", "Occupations of the d shells' natural orbitals, out of 1 for each spin, with U = 1 eV on V: V, 0.35 × 2, 0.34, 0.30 × 2 in both spins.", "The band gap is indirect, from a point near k = (0.48, 0.71, 0.19) to the zone-boundary point k = (0.5, 0, 0.5). The least direct gap lies at a point near k = (0.5, 0.61, 0.16). Here k is in the reciprocal axes of the conventional cell."]}, "run_times": {"relaxation_and_ground_state": ["r²SCAN+U single point, 2 runs (9 atoms): 18 s (60 k-points) and 31 s (75 k-points, spin-polarised) on 4 vCPUs (Intel Xeon).", "r²SCAN+U single point (9 atoms, 288 k-points): 22 s on 16 vCPUs (Intel Xeon).", "r²SCAN+U relaxation (9 atoms, 75 k-points, 6 steps): 20 s on 16 vCPUs (Intel Xeon).", "r²SCAN+U single point with band energies, 3 runs (9 atoms, 288 k-points): from 15 s (bands at 85 k-points) to 35 s (bands at 279 k-points) on 16 vCPUs (Intel Xeon), summing to 66 s.", "r²SCAN+U+SOC single point with band energies (9 atoms, 60 k-points, bands at 15 k-points): 12 s on 16 vCPUs (AMD EPYC).", "Together these used 35 vCPU-minutes."]}}